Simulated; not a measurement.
{"formula": "Gd3CoAlS7", "space_group": "P6_3", "property": "Bader charges", "method": {"name": "r²SCAN, with Bader's analysis of the density", "program": "our DFT code", "known_error": "In our tests on over 100 crystals, our DFT code's and VASP's mean charges of an element differed by 0.01 e in the median, and by about 0.3 e at most, in perchlorates, where our DFT code's match a calculation with all the electrons."}, "notes": ["Sites are numbered by element in the order of the structure's list, and are given only where an element's atoms differ by 0.05 e or more.", "A Bader charge is not an oxidation state: in a salt it's usually smaller, and in an alloy it also counts how the atoms share the space.", "Our own script averages the atoms' charges, and gives any maximum of the density on a bond between two like atoms of a non-metal or metalloid to those atoms.", "The remaining notes are on the crystal's structure and ground state.", "r²SCAN can choose the wrong magnetic order, or give one to a crystal that really has none."], "caution": "Some of these results are doubtful; see the notes after them.", "structure": {"cell": {"a": 9.683, "c": 6.156}, "sites": [["Gd", "6c", 0.154, 0.377, 0], ["Co", "2a", 0, 0, 0.3243], ["Al", "2b", "1/3", "2/3", 0.4249], ["S", "2b", "1/3", "2/3", 0.7867], ["S", "6c", 0.0919, 0.5698, 0.2732], ["S", "6c", 0.0998, 0.2334, 0.5886]], "relaxed_in": "r²SCAN", "starting_structure": "a calculated one from the Open Quantum Materials Database"}, "values": {"mean_charges_e": null}, "ground_state": {"method": "r²SCAN", "program": "our DFT code", "energy_above_hull_meV_per_atom": 21, "magnetic_order": "ferrimagnetic", "kind_of_order_is_decided_in_this_method": false}, "notes_on_the_results": {"notes": ["A run for this analysis departs from the ground state's: a moment differs by 1.31 μB. So one of the two isn't converged, or they are in different states. For that reason its figures, which follow, don't count as the crystal's values.", "Bader charges, in e, as each element's mean: Gd +1.96, Co +0.76, Al +2.36 and S −1.29.", "Where an element's atoms differ, their charges by site are: S1 −1.41, S2 −1.40 and S3 −1.13.", "The atoms' regions have mean volumes, in Å³, of: Gd 16.6, Co 11.0, Al 4.9 and S 26.3.", "The remaining notes are on the crystal's structure and ground state.", "The magnetic order is undecided, since the lowest states are too close to rank with confidence.", "In its magnetic order, a distortion shifts atoms by up to 0.02 Å, which is averaged out in the structure that is given.", "Without a U, the gap in r²SCAN of a compound with moments on an open d shell can be several times too narrow."]}, "run_times": {"this_property": ["Our DFT code, r²SCAN single point with Bader charges (24 atoms, 288 k-points, spin-polarised): 9.8 min on 16 vCPUs (AMD EPYC)."]}}